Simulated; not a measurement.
{"material": "Ag(001) on TiSi-ended Ti₅Si₃(0001) (Mn₅Si₃ structure)", "family": "metal films on silicides and a germanide", "design": {"metal": "Ag(001)", "substrate": "Ti5Si3(0001):TiSi"}, "interface": "Ag(001) on TiSi-ended Ti₅Si₃(0001) (Mn₅Si₃ structure)", "metal_structure": "fcc", "model": "A clean film on a clean face, at 0 K. It is strained to a common cell with at least six of its atoms to a layer, and never to a smaller one or a multiple of that, even where the two lattices match, so it usually meets the face at many different sites. The work of adhesion is the work to part them, or twice the metal's surface energy if that is less. The contact angle follows from it by the Young–Dupré equation.", "method": "r²SCAN+rVV10 with PAW at 450 eV, in the DFT code. The learned potential PET-MAD searched for the face's reconstruction and the film's placing, and DFT relaxed the lowest that it found, with the ceramic's lower half held and the film's outer layers rigid. There is no dipole correction. Each material's crystal and surface energy, and an insulator's band edges, were calculated once beforehand, and aren't among this design's timed runs.", "check_against_measurements": {"summary": "No measurement of wetting was found for these crystals, so the values are unchecked. On insulating oxides and halides, the same method's changes were 0.73 J/m² off, against 0.84 for predicting none.", "properties": {}}, "warnings": ["This face's ending names its highest atoms, or an ionic crystal's highest cation, which needn't make up its whole outer plane.", "To fit the cell, the film is strained by over 7% in one direction, far more than a thick film would hold. The work to part is that strained film's, while the metal's surface energy, which sets the contact angle and caps the work of adhesion, is the unstrained one."], "work_of_adhesion_J_per_m2": 2.17, "work_to_part_J_per_m2": 2.17, "work_to_part_before_sides_relax_J_per_m2": 2.28, "work_to_part_by_PET_MAD_J_per_m2": 1.83, "given_back_as_sides_relax_J_per_m2": {"film": 0.07, "ceramic": 0.04}, "contact_angle_degrees": 47, "metal_surface_energy_J_per_m2": 1.29, "ceramic_surface_energy_mean_of_both_faces_J_per_m2": 2.35, "first_layer_above_highest_ceramic_atom_angstrom": 2.16, "first_layer_to_nearest_ceramic_atom": {"Ag–Ti": {"least_angstrom": 2.72, "mean_angstrom": 2.87, "film_atoms": 12, "film_atoms_near_the_least": 10, "near_means_within_angstrom": 0.35}, "Ag–Si": {"least_angstrom": 2.53, "mean_angstrom": 2.66, "film_atoms": 12, "film_atoms_near_the_least": 11, "near_means_within_angstrom": 0.35}}, "in_the_top_angstrom_of_a_cell_of_the_bare_face": "3 Si and 3 Ti", "area_angstrom2": 95.7, "film_principal_strains": [0.0528, -0.0882], "angle_as_laid_between_film_shortest_in_plane_bond_and_face_shortest_repeat_degrees": 10.9, "k_mesh": [4, 2, 1], "crystals": ["Ti₅Si₃ is indexed in P63/mcm, with a = 7.432 Å, c = 5.100 Å, as DFT relaxed it. It started from the Crystallography Open Database's entry 1541130, which PET-MAD relaxed first."], "structure_relaxed_by_PET_MAD": {"cell_angstrom": [[-3.716, -6.436, 0.0], [11.148, -6.436, 0.0], [0.0, 0.0, 28.555]], "elements": ["Ti", "Ti", "Ti", "Ti", "Ti", "Ti", "Si", "Si", "Si", "Si", "Si", "Si", "Ti", "Ti", "Ti", "Ti", "Ti", "Ti", "Ti", "Ti", "Ti", "Ti", "Si", "Si", "Si", "Si", "Si", "Si", "Ti", "Ti", "Ti", "Ti", "Ti", "Ti", "Ti", "Ti", "Ti", "Ti", "Si", "Si", "Si", "Si", "Si", "Si", "Ti", "Ti", "Ti", "Ti", "Ti", "Ti", "Ti", "Ti", "Ti", "Ti", "Si", "Si", "Si", "Si", "Si", "Si", "Ti", "Ti", "Ti", "Ti", "Ag", "Ag", "Ag", "Ag", "Ag", "Ag", "Ag", "Ag", "Ag", "Ag", "Ag", "Ag", "Ag", "Ag", "Ag", "Ag", "Ag", "Ag", "Ag", "Ag", "Ag", "Ag", "Ag", "Ag", "Ag", "Ag", "Ag", "Ag", "Ag", "Ag", "Ag", "Ag", "Ag", "Ag", "Ag", "Ag", "Ag", "Ag", "Ag", "Ag", "Ag", "Ag", "Ag", "Ag", "Ag", "Ag", "Ag", "Ag"], "positions_angstrom": [[5.574, -6.362, 14.336], [-2.019, -6.481, 14.249], [6.567, -11.223, 14.337], [2.825, -4.986, 14.252], [-0.9, -1.532, 14.271], [2.836, -7.983, 14.271], [8.253, -6.378, 14.423], [0.74, -6.505, 14.421], [5.209, -8.914, 14.415], [1.424, -2.61, 14.423], [-2.197, -3.903, 14.371], [5.146, -3.854, 14.368], [7.466, -8.543, 13.332], [-0.059, -8.601, 13.315], [7.446, -4.243, 13.333], [0.011, -4.35, 13.312], [9.338, -6.427, 11.886], [1.851, -6.448, 11.87], [4.624, -7.995, 11.884], [0.92, -1.618, 11.87], [-2.808, -4.854, 11.867], [4.631, -4.86, 11.866], [6.673, -6.418, 11.918], [-0.797, -6.452, 11.884], [5.966, -10.299, 11.919], [2.24, -3.915, 11.886], [-1.47, -2.555, 11.904], [2.235, -8.986, 11.904], [7.437, -4.284, 10.605], [-0.007, -4.296, 10.598], [7.432, -8.573, 10.604], [3.711, -2.154, 10.598], [5.573, -6.436, 9.332], [-1.859, -6.436, 9.332], [6.503, -11.264, 9.332], [2.787, -4.828, 9.332], [-0.929, -1.608, 9.332], [2.787, -8.044, 9.332], [8.233, -6.436, 9.332], [0.801, -6.436, 9.332], [5.173, -8.96, 9.332], [1.457, -2.524, 9.332], [-2.259, -3.912, 9.332], [5.173, -3.912, 9.332], [7.432, -8.581, 8.001], [-0.0, -8.581, 8.001], [7.432, -4.291, 8.001], [0.001, -4.291, 8.001], [9.273, -6.436, 6.938], [1.842, -6.436, 6.938], [4.653, -8.059, 6.937], [0.937, -1.623, 6.937], [-2.778, -4.812, 6.937], [4.653, -4.812, 6.937], [6.639, -6.436, 6.653], [-0.793, -6.436, 6.653], [5.971, -10.341, 6.653], [2.255, -3.905, 6.653], [-1.462, -2.532, 6.656], [2.254, -8.968, 6.656], [3.715, -10.726, 5.5], [-0.001, -4.29, 5.5], [7.432, -8.581, 5.5], [0.0, -8.581, 5.5], [9.138, -11.733, 16.729], [7.388, -15.254, 16.756], [10.103, -14.545, 16.528], [12.799, -14.085, 16.751], [8.335, -17.816, 16.519], [11.256, -17.238, 16.729], [14.05, -16.645, 16.466], [16.768, -16.298, 16.782], [11.84, -20.082, 16.664], [14.635, -19.358, 16.786], [6.385, -12.648, 16.668], [4.546, -15.448, 16.457], [7.372, -10.811, 18.816], [5.447, -14.128, 18.855], [8.264, -13.518, 18.833], [11.027, -12.966, 18.785], [6.451, -16.749, 18.907], [9.234, -16.228, 18.787], [11.962, -15.638, 18.907], [14.734, -15.197, 18.853], [10.142, -18.892, 18.83], [12.931, -18.311, 18.818], [15.739, -17.846, 18.886], [13.797, -21.02, 18.885], [9.195, -11.92, 21.017], [7.337, -15.138, 21.017], [10.124, -14.602, 21.017], [12.911, -14.065, 21.017], [8.266, -17.82, 21.017], [11.053, -17.283, 21.017], [13.84, -16.747, 21.017], [16.627, -16.21, 21.017], [11.982, -19.965, 21.017], [14.769, -19.429, 21.017], [6.408, -12.456, 21.017], [4.55, -15.674, 21.017], [7.337, -10.847, 23.055], [5.479, -14.065, 23.055], [8.266, -13.529, 23.055], [11.053, -12.992, 23.055], [6.408, -16.747, 23.055], [9.195, -16.21, 23.055], [11.982, -15.674, 23.055], [14.769, -15.138, 23.055], [10.124, -18.892, 23.055], [12.911, -18.356, 23.055], [15.698, -17.82, 23.055], [13.84, -21.038, 23.055]]}, "structure_relaxed_by_DFT": {"cell_angstrom": [[-3.716, -6.436, 0.0], [11.148, -6.436, 0.0], [0.0, 0.0, 28.555]], "elements": ["Ti", "Ti", "Ti", "Ti", "Ti", "Ti", "Si", "Si", "Si", "Si", "Si", "Si", "Ti", "Ti", "Ti", "Ti", "Ti", "Ti", "Ti", "Ti", "Ti", "Ti", "Si", "Si", "Si", "Si", "Si", "Si", "Ti", "Ti", "Ti", "Ti", "Ti", "Ti", "Ti", "Ti", "Ti", "Ti", "Si", "Si", "Si", "Si", "Si", "Si", "Ti", "Ti", "Ti", "Ti", "Ti", "Ti", "Ti", "Ti", "Ti", "Ti", "Si", "Si", "Si", "Si", "Si", "Si", "Ti", "Ti", "Ti", "Ti", "Ag", "Ag", "Ag", "Ag", "Ag", "Ag", "Ag", "Ag", "Ag", "Ag", "Ag", "Ag", "Ag", "Ag", "Ag", "Ag", "Ag", "Ag", "Ag", "Ag", "Ag", "Ag", "Ag", "Ag", "Ag", "Ag", "Ag", "Ag", "Ag", "Ag", "Ag", "Ag", "Ag", "Ag", "Ag", "Ag", "Ag", "Ag", "Ag", "Ag", "Ag", "Ag", "Ag", "Ag", "Ag", "Ag", "Ag", "Ag"], "positions_angstrom": [[5.622, -6.362, 14.298], [-1.993, -6.5, 14.22], [6.544, -11.181, 14.3], [2.798, -4.98, 14.219], [-0.928, -1.586, 14.248], [2.804, -8.035, 14.249], [8.271, -6.388, 14.399], [0.74, -6.522, 14.444], [5.195, -8.904, 14.39], [1.412, -2.619, 14.452], [-2.196, -3.935, 14.374], [5.12, -3.872, 14.373], [7.463, -8.56, 13.304], [-0.072, -8.603, 13.286], [7.433, -4.256, 13.306], [0.019, -4.36, 13.283], [9.324, -6.437, 11.849], [1.842, -6.458, 11.85], [4.625, -8.015, 11.847], [0.919, -1.635, 11.851], [-2.806, -4.849, 11.839], [4.635, -4.855, 11.838], [6.67, -6.427, 11.888], [-0.804, -6.458, 11.861], [5.962, -10.308, 11.89], [2.241, -3.926, 11.86], [-1.471, -2.566, 11.881], [2.228, -8.994, 11.882], [7.435, -4.287, 10.597], [-0.008, -4.302, 10.592], [7.434, -8.577, 10.597], [3.71, -2.157, 10.593], [5.573, -6.436, 9.332], [-1.859, -6.436, 9.332], [6.503, -11.264, 9.332], [2.787, -4.828, 9.332], [-0.929, -1.608, 9.332], [2.787, -8.044, 9.332], [8.233, -6.436, 9.332], [0.801, -6.436, 9.332], [5.173, -8.96, 9.332], [1.457, -2.524, 9.332], [-2.259, -3.912, 9.332], [5.173, -3.912, 9.332], [7.432, -8.581, 8.001], [-0.0, -8.581, 8.001], [7.432, -4.291, 8.001], [0.001, -4.291, 8.001], [9.273, -6.436, 6.938], [1.842, -6.436, 6.938], [4.653, -8.059, 6.937], [0.937, -1.623, 6.937], [-2.778, -4.812, 6.937], [4.653, -4.812, 6.937], [6.639, -6.436, 6.653], [-0.793, -6.436, 6.653], [5.971, -10.341, 6.653], [2.255, -3.905, 6.653], [-1.462, -2.532, 6.656], [2.254, -8.968, 6.656], [3.715, -10.726, 5.5], [-0.001, -4.29, 5.5], [7.432, -8.581, 5.5], [0.0, -8.581, 5.5], [9.078, -11.804, 16.694], [7.461, -15.132, 16.739], [10.204, -14.584, 16.468], [12.866, -13.963, 16.733], [8.249, -17.749, 16.455], [11.219, -17.324, 16.696], [13.985, -16.623, 16.483], [16.746, -16.271, 16.708], [11.886, -20.084, 16.602], [14.667, -19.36, 16.712], [6.359, -12.608, 16.606], [4.596, -15.49, 16.471], [7.348, -10.807, 18.738], [5.475, -14.098, 18.782], [8.284, -13.503, 18.801], [11.023, -12.948, 18.706], [6.445, -16.728, 18.783], [9.254, -16.222, 18.71], [11.986, -15.633, 18.784], [14.75, -15.159, 18.782], [10.144, -18.868, 18.799], [12.946, -18.329, 18.74], [15.728, -17.818, 18.791], [13.831, -21.016, 18.79], [9.204, -11.909, 20.891], [7.346, -15.127, 20.891], [10.132, -14.591, 20.891], [12.919, -14.054, 20.891], [8.275, -17.809, 20.891], [11.062, -17.272, 20.891], [13.848, -16.736, 20.891], [16.635, -16.2, 20.891], [11.99, -19.954, 20.891], [14.777, -19.418, 20.891], [6.417, -12.445, 20.891], [4.559, -15.664, 20.891], [7.346, -10.836, 22.929], [5.488, -14.054, 22.929], [8.274, -13.518, 22.929], [11.061, -12.982, 22.929], [6.417, -16.736, 22.929], [9.204, -16.2, 22.929], [11.99, -15.664, 22.929], [14.777, -15.127, 22.929], [10.132, -18.882, 22.929], [12.919, -18.345, 22.929], [15.706, -17.809, 22.929], [13.848, -21.027, 22.929]]}, "run_times": ["search of a film's placings with PET-MAD (112 atoms): 82 s on 16 vCPUs (AMD EPYC).", "r²SCAN+rVV10 relaxation of a slab, 5 runs (48 to 112 atoms): 74 to 249 s each on 16 vCPUs (AMD EPYC, Intel Xeon)."]}